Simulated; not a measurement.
{"formula": "Zr4C2SbS", "space_group": "P-6m2", "property": "relaxed structure and formation energy", "method": {"name": "r²SCAN", "program": "dft", "known_error": "On compounds other than oxides and halides in our tests, it missed measured formation enthalpies by 0.06 eV per atom and volumes by 1.6% on average. Its competing phases and elements may have used any of our builds. Put on one zero, their energies agreed within 0.13 meV per atom in nine of ten, but about one magnetic run in fifty ended in another state."}, "notes": ["A learned potential took the relaxation's first steps, and DFT finished it. No distortion of lower symmetry was looked for, except any that an order of spins or orbitals brings, so the crystal may be unstable against one.", "The values with spin–orbit coupling rest on a further run, with no atom moved. All the others leave it out.", "The hull is built from a list of measured and predicted phases of these elements, in the same method. Most of those were relaxed by a learned potential and then loosely by DFT, which in a few left the potential's cell as it was.", "In our tests the cohesive energies of 22 transition metals missed by 0.4 eV per atom on average, and a compound carries its elements' errors in proportion.", "The states at the Fermi level are averaged over about 0.1 eV.", "A label such as Zr1 counts that element's sites, in the structure's order.", "Our list of phases has no other structure of this formula, so none was compared."], "values": {"formation_energy_eV_per_atom": -1.226, "energy_above_hull_meV_per_atom": 9, "cohesive_energy_eV_per_atom": 6.66, "band_gap_eV": 0.0, "states_at_fermi_level_per_eV_per_atom": 0.35, "unenhanced_sommerfeld_coefficient_mJ_per_K2_per_mol_of_atoms": 0.83, "density_g_per_cm3": 6.72, "volume_Å3_per_atom": 16.76, "magnetic_order": "none", "formation_energy_with_spin_orbit_eV_per_atom": -1.227, "band_gap_with_spin_orbit_eV": 0.0, "states_at_fermi_level_with_spin_orbit_per_eV_per_atom": 0.36, "dimensions_of_bonding": 3, "is_polar": false, "nearest_neighbours_Å": {"Zr–C": 2.33, "Zr–S": 2.7, "Zr–Sb": 3.02}, "neighbours": {"Zr1": "3 C at 2.33 Å, 3 S at 2.70 Å and 10 Zr (3 at 3.15, 6 at 3.44 and 1 at 3.65 Å) [ZrC₃S₃ octahedron, angles 79 to 95°]", "Zr2": "3 C at 2.33 Å, 3 Sb at 3.02 Å and 9 Zr (3 at 3.15 and 6 at 3.44 Å)", "C": "6 Zr at 2.33 Å", "Sb": "6 Zr at 3.02 Å and 6 Sb at 3.44 Å [anticuboctahedron]", "S": "6 Zr at 2.70 Å"}, "lowest_mixture_of_other_formulas": [{"formula": "Zr3C2S", "space_group": "P6_3/mmc", "share_of_atoms": 0.75, "formation_energy_eV_per_atom": -1.376, "structure_is_from": "OQMD"}, {"formula": "ZrSb", "space_group": "Cmcm", "share_of_atoms": 0.25, "formation_energy_eV_per_atom": -0.814, "structure_is_from": "the Materials Project"}], "energy_above_that_mixture_meV_per_atom": 9}, "structure": {"cell": {"a": 3.439, "c": 13.096}, "sites": [["Zr", "2g", 0, 0, 0.3608], ["Zr", "2h", "1/3", "2/3", 0.1738], ["C", "2i", "2/3", "1/3", 0.2676], ["Sb", "1a", 0, 0, 0], ["S", "1d", "1/3", "2/3", 0.5]], "relaxed_in": "r²SCAN", "before_relaxation": {"source": "a calculated one from the Open Quantum Materials Database", "space_group": "P-6m2", "cell": {"a": 3.433, "c": 13.223}, "sites": [["Zr", "2g", 0, 0, 0.3622], ["Zr", "2h", "1/3", "2/3", 0.1751], ["C", "2i", "2/3", "1/3", 0.268], ["Sb", "1a", 0, 0, 0], ["S", "1d", "1/3", "2/3", 0.5]]}}, "notes_on_the_results": {"notes": ["Through its 3 C and 3 S, Zr1 shares a face with 1 Zr, edges with 9 Zr, and corners with 9 Zr (Zr–C/S–Zr 137 to 180°). Through its 3 C, Zr2 shares edges with 3 Zr, and corners with 9 Zr (Zr–C–Zr 95 to 180°). That count leaves out Sb.", "The formation energy is relative to ω-Zr (lower in r²SCAN than its usual form), graphite, rhombohedral Sb and orthorhombic S₈.", "The relaxed crystal is itself among the listed phases, one from OQMD.", "No lower state came from starting with parallel or opposed spins."]}, "run_times": {"relaxation_and_ground_state": ["The learned potential PET-MAD, first guess at the structure, which DFT may not use (8 atoms): 17 s on 4 vCPUs (AMD EPYC).", "r²SCAN single point, 8 runs: from 7 s (8 atoms, 300 k-points, light settings) to 29 s (16 atoms, 200 k-points, spin-polarised, light settings) on 4 vCPUs (Intel Xeon), summing to 1.7 min.", "r²SCAN single point, 2 runs (16 atoms, spin-polarised, light settings): 16 s (150 k-points) and 18 s (200 k-points) on 16 vCPUs (AMD EPYC).", "r²SCAN relaxation (8 atoms, 363 k-points, 6 steps): 16 s on 4 vCPUs (Intel Xeon).", "r²SCAN relaxation (8 atoms, 784 k-points, 4 steps): 12 s on 16 vCPUs (AMD EPYC).", "r²SCAN single point with band energies (8 atoms, 432 k-points, bands at 144 k-points): 24 s on 4 vCPUs (Intel Xeon).", "r²SCAN single point with density of states (8 atoms, 243 k-points, 1,944-point k-mesh for the density of states): 14 s on 4 vCPUs (AMD EPYC).", "r²SCAN+SOC single point with density of states (8 atoms, 243 k-points, 1,944-point k-mesh for the density of states): 20 s on 16 vCPUs (AMD EPYC).", "Together these used 29 vCPU-minutes."]}}